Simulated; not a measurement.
{"title": "Co-reactant's ligand exchange, on hydroxylated hexagonal La₂O₃(0001), with 10.0 OH per nm²: first Hf(NEtMe)₄ binds at O–H and loses NEtMe as HNEtMe; and in this step H₂O replaces the grafted group's NEtMe with OH, releasing HNEtMe", "sort": "co-reactant's ligand exchange", "process": "Steps of this sort occur in a co-reactant's half-cycle of atomic layer deposition. These molecules and this surface are one of many combinations that were calculated for comparison, and need not be a working process.", "equation": "O–Hf(NEtMe)₃* + H₂O → O–Hf(NEtMe)₂(OH)* + HNEtMe", "notation": "A star marks what is bound to the surface. The atoms before a grafted atom count the surface's hydrogens that its ligands have taken, and it may be bonded to more. NEtMe is ethylmethylamido.", "surface": "hydroxylated hexagonal La₂O₃(0001), with 10.0 OH per nm², carrying the product of O–H* + Hf(NEtMe)₄ → O–Hf(NEtMe)₃* + HNEtMe. Its Hf atom is bonded to one O and one OH of the face's own", "molecules": ["Hf(NEtMe)₄, tetrakis(ethylmethylamido)hafnium (TEMAH)", "H₂O, water", "HNEtMe, ethylmethylamine"], "series": [{"series": "on several surfaces: first Hf(NEtMe)₄ binds at X–H and loses NEtMe as HNEtMe; and in this step H₂O replaces the grafted group's NEtMe with OH, releasing HNEtMe", "what_changes": "the surface", "here": "hydroxylated hexagonal La₂O₃(0001), with 10.0 OH per nm²"}, {"series": "on hydroxylated hexagonal La₂O₃(0001), with 10.0 OH per nm²: first M(NEtMe)₄ binds at O–H and loses NEtMe as HNEtMe; and in this step H₂O replaces the grafted group's NEtMe with OH, releasing HNEtMe", "what_changes": "the central atom M", "here": "Hf"}, {"series": "on hydroxylated hexagonal La₂O₃(0001), with 10.0 OH per nm²: first HfL₄ binds at O–H and loses L as HL; and in this step H₂O replaces the grafted group's L with OH, releasing HL", "what_changes": "the ligand L", "here": "NEtMe"}], "method": {"slab": "The slab was cut from the bulk crystal, with 2 layers of five planes, of which the lowest is held. Water was split on it, at places that were sought with the learned potential PET-MAD and ranked in r²SCAN+rVV10. Its top layer is an oxyhydroxide, with one OH in twelve buried. Its back is bare and relaxed. The cell has r²SCAN+rVV10's own lattice constants. The ending has many forms. This is the lowest that a search found in this cell, and an adsorbate may bring about a lower one. For this record DFT relaxed all but the 45 held atoms of the slab's 144 (HfLa₃₆C₉H₃₅N₃O₆₀), in a periodic cell of 11.79 by 11.79 Å at 120° (1.20 nm²) that is 30 Å high.", "dft": "Plane-wave PAW DFT in our DFT code, with a cutoff of 540 eV (around which the plane waves fade out), the Γ point alone, Gaussian smearing of 0.01 eV and a dipole correction. Each gas is one molecule in a box, at the same cutoff. Structures were converged on r²SCAN+rVV10's own forces, to 0.03 eV/Å unless a doubt says otherwise, by our optimiser, in which a learned potential only chooses the next point. Each energy is then a single point with a search for lower electronic states, magnetic ones included. The values in HSE06-D3(BJ), rev-vdW-DF2, RPBE and ωB97M-V are such single points on r²SCAN+rVV10's structures, and not those methods' own minima or saddles. RPBE has no dispersion term, so can put a state that dispersion binds, as it does a large adsorbed molecule, far too high.", "search": "Paths were searched with the potential PET-MAD (PET-MAD-S 1.6, learned from r²SCAN without spin), with D3(BJ) added. From 11 choices of reacting atoms it relaxed 224 poses with the bonds half made, tried to climb from 33 of them to saddles, and drove the bonds from 20 other starts, and found 27 paths, repeats included. The choices were of these sorts: at the grafted Hf, with the molecule's hydrogen going straight to the NEtMe; at the grafted Hf, with the molecule's proton passed on by an OH bonded to three La; at the grafted Hf, with the molecule's proton passed on by an OH bonded to one Hf and two La. A second learned potential made 178 further searches for saddles and relaxed 200 poses of the adsorbed gas. 5 of the lowest paths were then tried in DFT. The record gives one that runs downhill from the gas if there is one, and otherwise the lowest, preferring those without side reactions. Each saddle has a negative curvature in DFT, and was followed down on both sides. A lower path, or another reaction altogether, may exist. Any barrier between the gas and the path's start wasn't searched for in DFT.", "zero_point_terms": "They are harmonic, from the vibrations of 17 atoms at and around the reacting bonds, with all the others held. Each is for r²SCAN+rVV10's own states, and needn't suit a method whose value is between others. None is given for a value whose free molecule isn't wholly among those atoms.", "warnings": "The optimiser's points go through the program's interface for dynamics, which can warn of a trajectory's energy whenever the search jumps to an unrelated structure. A real change of electronic state at a given structure shows against its single point, and is then listed as a doubt."}, "known_errors": ["This sort of step missed our check against measurements. Against 4 measured apparent activation energies, of silanes with silica's OH and of water with Al–CH₃, with zero-point terms added, r²SCAN+rVV10 was off by 0.27 eV on average (31% of their mean size), and too low in 2. On the same structures the error was 0.26 eV (30%) in HSE06-D3(BJ), 0.28 eV (33%) in rev-vdW-DF2, 0.48 eV (56%) in RPBE. Of 5 differences over 0.3 eV between those cases, r²SCAN+rVV10 had the right sign in 3, and was off by 0.45 eV (55%) on average. One reference was measured in supercritical CO₂, and one is our slope through two measured rates. No barrier of a metal precursor, or on a nitride, was checked. As a rough test of energies, one molecule's ligand exchanges in r²SCAN+rVV10 released this share of a whole cycle's measured heat, which includes the film's condensation: 72% for Al₂O₃.", "In 97 random steps of this kind, searched with one potential, a second search with twice the tries found a path more than 0.1 eV lower, or one with no barrier, in 16, where barriers averaged 0.9 eV. Three slower ones hadn't ended, and neither search can find a mechanism that wasn't among its routes.", "On our structures, mostly of non-metals, VASP's single points repeated 133 of r²SCAN+rVV10's barriers to 0.008 eV on average (1% of their mean size), and 159 reaction energies to 0.012 eV (1%). A finer k-mesh moved such values by under 0.01 eV on average (under 1%), and by 0.17 eV at most.", "Energies are electronic ones, extrapolated to no smearing, with no zero-point, thermal or entropy terms and no spin–orbit coupling. They hold for this slab and coverage, and the slab's size wasn't varied for this case."], "doubts": ["Some of these results are doubtful; see the notes after them."], "reacting_bonds": {"site_and_mechanism": "at the grafted Hf, with the molecule's hydrogen going straight to the NEtMe", "bonds_to_form": ["H146–N111", "Hf108–O145"], "bonds_to_break": ["O145–H146"], "bonds_free_to_break_or_stay": ["Hf108–N111"]}, "outcome": "One saddle was found on the path. The path's largest rise is from the path's end to the products apart.", "values": [{"quantity": "barrier", "definition": "The energy of the saddle less that of the adsorbed complex. The path itself starts 0.23 eV above the latter, and no barrier between those two was calculated.", "eV": {"r²SCAN+rVV10": 0.28, "HSE06-D3(BJ)": 0.44, "rev-vdW-DF2": 0.34, "RPBE": 0.44, "ωB97M-V": 0.31}, "agreement": "The slab's 4 methods with dispersion span 0.16 eV, or 57% of r²SCAN+rVV10's value.", "zero_point_term_to_add_eV": {"r²SCAN+rVV10": -0.09}}, {"quantity": "saddle's energy from the gas", "definition": "The energy of the saddle less that of the reactants apart. It's negative where the saddle lies below the gas's level.", "eV": {"r²SCAN+rVV10": -0.58, "HSE06-D3(BJ)": -0.4, "rev-vdW-DF2": -0.44, "RPBE": 0.19, "ωB97M-V": -0.44}, "agreement": "The slab's 4 methods with dispersion agree on the sign, and span 0.18 eV, or 31% of r²SCAN+rVV10's value. RPBE, without dispersion, has the opposite sign to r²SCAN+rVV10.", "zero_point_term_to_add_eV": {"r²SCAN+rVV10": 0.01}}, {"quantity": "reverse barrier", "definition": "The energy of the saddle less that of the path's end.", "eV": {"r²SCAN+rVV10": 0.67, "HSE06-D3(BJ)": 0.64, "rev-vdW-DF2": 0.6, "RPBE": 0.64, "ωB97M-V": 0.84}, "agreement": "The slab's 4 methods with dispersion span 0.24 eV, or 36% of r²SCAN+rVV10's value.", "zero_point_term_to_add_eV": {"r²SCAN+rVV10": -0.17}}, {"quantity": "largest rise", "definition": "Each method's own largest rise from one state to a later one, between the reactants and the products, among the states that it calculated. In r²SCAN+rVV10 it's from the path's end to the products apart.", "eV": {"r²SCAN+rVV10": 0.63, "HSE06-D3(BJ)": 0.61, "rev-vdW-DF2": 0.51, "RPBE": 0.44, "ωB97M-V": 0.68}, "agreement": "The slab's 4 methods with dispersion span 0.17 eV, or 27% of r²SCAN+rVV10's value."}, {"quantity": "adsorption energy", "definition": "The energy of the adsorbed complex less that of the reactants apart. It's negative where the gas binds. The value includes a change of the surface's own, in which La77–O92 and La77–O99 parted. Only places near the reacting sites were searched.", "eV": {"r²SCAN+rVV10": -0.86, "HSE06-D3(BJ)": -0.84, "rev-vdW-DF2": -0.78, "RPBE": -0.26, "ωB97M-V": -0.75}, "agreement": "The slab's 4 methods with dispersion agree on the sign, and span 0.11 eV, or 13% of r²SCAN+rVV10's value. RPBE, without dispersion, has the same sign as r²SCAN+rVV10.", "zero_point_term_to_add_eV": {"r²SCAN+rVV10": 0.11}}, {"quantity": "reaction energy", "definition": "The energy of the products apart less that of the reactants apart. It's negative where the step releases energy. The surface after was relaxed from this path's end, and may not be in its lowest form.", "eV": {"r²SCAN+rVV10": -0.61, "HSE06-D3(BJ)": -0.43, "rev-vdW-DF2": -0.52, "RPBE": -1.15, "ωB97M-V": -0.6}, "agreement": "The slab's 4 methods with dispersion agree on the sign, and span 0.18 eV, or 30% of r²SCAN+rVV10's value. RPBE, without dispersion, has the same sign as r²SCAN+rVV10."}, {"quantity": "reaction energy before anything leaves", "definition": "The energy of the path's end less that of the reactants apart.", "eV": {"r²SCAN+rVV10": -1.25, "HSE06-D3(BJ)": -1.05, "rev-vdW-DF2": -1.04, "RPBE": -0.46, "ωB97M-V": -1.28}, "agreement": "The slab's 4 methods with dispersion agree on the sign, and span 0.24 eV, or 19% of r²SCAN+rVV10's value. RPBE, without dispersion, has the same sign as r²SCAN+rVV10.", "zero_point_term_to_add_eV": {"r²SCAN+rVV10": 0.18}}, {"quantity": "desorption energy of what leaves", "definition": "The energy of the products apart less that of the path's end. It includes the surface's relaxation afterwards, and no barrier to it was searched for.", "eV": {"r²SCAN+rVV10": 0.63, "HSE06-D3(BJ)": 0.61, "rev-vdW-DF2": 0.51, "RPBE": -0.7, "ωB97M-V": 0.68}, "agreement": "The slab's 4 methods with dispersion agree on the sign, and span 0.17 eV, or 27% of r²SCAN+rVV10's value. RPBE, without dispersion, has the opposite sign to r²SCAN+rVV10."}], "rate_constants": {"about": "log₁₀ of rates in s⁻¹ over one saddle at one site, by harmonic transition-state theory. Each takes its method's energies, and r²SCAN+rVV10's quantum vibrations of the atoms that the zero-point terms cover, with those under 50 cm⁻¹ raised to that. The spread is that of the methods with dispersion. It isn't the whole error, since tunnelling, other paths, anharmonic motion and the other atoms' entropy are left out. None is given where a barrier is too low for the theory, or from a molecule that the method binds by under 3kT. They haven't been checked against measurements, and aren't rates of growth or etching.", "tables": [{"of": "From the gas over the saddle. It's for a free site and an ideal gas at 1 Torr, and holds while adsorbed molecules mostly desorb again. None is given where they would mostly fill the site.", "rates": [{"celsius": 400, "log10_per_second": {"r²SCAN+rVV10": null, "HSE06-D3(BJ)": 4.9, "rev-vdW-DF2": null, "RPBE": 0.5, "ωB97M-V": null}}]}, {"of": "From the adsorbed complex over the saddle. The molecule can desorb instead, so this doesn't rank gases by how readily they react. Another stretch of the step rises by more than this barrier, so the whole step can be slower.", "rates": [{"celsius": 100, "log10_per_second": {"r²SCAN+rVV10": 10.1, "HSE06-D3(BJ)": 7.9, "rev-vdW-DF2": 9.3, "RPBE": 7.9, "ωB97M-V": 9.7}, "spread_in_decades": 2.2}, {"celsius": 200, "log10_per_second": {"r²SCAN+rVV10": 10.6, "HSE06-D3(BJ)": 9.0, "rev-vdW-DF2": 10.1, "RPBE": 8.9, "ωB97M-V": 10.4}, "spread_in_decades": 1.6}, {"celsius": 300, "log10_per_second": {"r²SCAN+rVV10": 11.0, "HSE06-D3(BJ)": 9.6, "rev-vdW-DF2": 10.6, "RPBE": 9.6, "ωB97M-V": 10.8}, "spread_in_decades": 1.4}, {"celsius": 400, "log10_per_second": {"r²SCAN+rVV10": 11.3, "HSE06-D3(BJ)": 10.1, "rev-vdW-DF2": 10.9, "RPBE": null, "ωB97M-V": 11.1}, "spread_in_decades": 1.2}]}, {"of": "Backwards from the path's end over the saddle. The molecule can desorb instead, so this doesn't rank gases by how readily they react.", "rates": [{"celsius": 100, "log10_per_second": {"r²SCAN+rVV10": 6.1, "HSE06-D3(BJ)": 6.4, "rev-vdW-DF2": 7.0, "RPBE": null, "ωB97M-V": 3.8}, "spread_in_decades": 3.2}, {"celsius": 200, "log10_per_second": {"r²SCAN+rVV10": 7.6, "HSE06-D3(BJ)": 7.8, "rev-vdW-DF2": 8.3, "RPBE": null, "ωB97M-V": 5.8}, "spread_in_decades": 2.5}, {"celsius": 300, "log10_per_second": {"r²SCAN+rVV10": 8.6, "HSE06-D3(BJ)": 8.8, "rev-vdW-DF2": 9.2, "RPBE": null, "ωB97M-V": 7.1}, "spread_in_decades": 2.1}, {"celsius": 400, "log10_per_second": {"r²SCAN+rVV10": 9.2, "HSE06-D3(BJ)": 9.4, "rev-vdW-DF2": 9.8, "RPBE": null, "ωB97M-V": 8.0}, "spread_in_decades": 1.8}]}]}, "states": {"about": "All of these are r²SCAN+rVV10's, unless a key names another method. An atom's number is its place in the cell, and a bonded neighbour is any atom within about 1.3 times the sum of the covalent radii, which at a saddle can be a mere contact. Energies count from the surface before the step, with any arriving gas far away. An imaginary wavenumber is from DFT's curvature along a direction that the optimiser's model gave, so its size is a lower limit. Stiff vibrations are the harmonic ones above 1300 cm⁻¹, of the atoms around the reacting bonds alone. A slab's gap and edges are those of the whole thin slab at its k-points, surface states and underside included, so they aren't the material's own. Where a molecule has no bound empty level, its LUMO is a state of its box. The dipole is the whole cell's, and is positive where its positive end is on top.", "in_order": [{"state": "the surface before the step", "is": "a minimum", "lengths_Å": {"Hf108–N111": 2.09}, "bonded_neighbours_Å": {"Hf108": "O100 1.94, O93 2.19, N111 2.09, N123 2.10, N135 2.15", "N111": "C110 1.44, C112 1.45, Hf108 2.09"}, "bader_charges_e": {"Hf108": 2.52, "N111": -1.25}, "gap_eV": {"r²SCAN+rVV10": 3.31, "HSE06-D3(BJ)": 4.0}, "band_edges_from_the_vacuum_eV": {"r²SCAN+rVV10": {"highest_filled": -4.46, "lowest_empty": -1.15}, "HSE06-D3(BJ)": {"highest_filled": -5.04, "lowest_empty": -1.04}}, "dipole_e_Å": 0.34}, {"state": "the arriving gas", "is": "a molecule of H₂O", "lengths_Å": {"O145–H146": 0.96}, "stiff_vibrations_per_cm": [1642, 3811, 3913], "bonded_neighbours_Å": {"O145": "H146 0.96, H147 0.96", "H146": "O145 0.96"}, "bader_charges_e": {"O145": -1.13, "H146": 0.57}, "homo_lumo_gap_eV": {"r²SCAN+rVV10": 7.22, "HSE06-D3(BJ)": 7.97}}, {"state": "the adsorbed complex", "is": "a minimum off the path, the lowest that was found with the gas whole, which may lie at another site", "energy_eV": -0.86, "lengths_Å": {"O145–H146": 0.99, "O145–La77": 2.65, "H147–La77": 2.88}, "bonded_neighbours_Å": {"La77": "O71 2.37, O68 2.41, O65 2.43, O89 2.49, O83 2.64, O145 2.65, O86 2.67", "O145": "H146 0.99, H147 0.99, La77 2.65", "H146": "O145 0.99", "H147": "O145 0.99"}, "bader_charges_e": {"La77": 2.12, "O145": -1.29, "H146": 0.62, "H147": 0.63, "sum over the atoms from the gas": -0.04}, "gap_eV": {"r²SCAN+rVV10": 3.36, "HSE06-D3(BJ)": 4.12}, "dipole_e_Å": 0.21, "other_bonds_since_the_reactants": "La77–O145 formed, and La77–O92 and La77–O99 parted"}, {"state": "the path's start", "is": "a minimum", "energy_eV": -0.63, "lengths_Å": {"H146–N111": 1.73, "Hf108–O145": 3.16, "O145–H146": 1.02, "Hf108–N111": 2.17}, "other_bonds_since_the_reactants": "La80–O145 formed"}, {"state": "the saddle", "is": "a saddle", "energy_eV": -0.58, "lengths_Å": {"H146–N111": 1.39, "Hf108–O145": 2.91, "O145–H146": 1.15, "Hf108–N111": 2.24}, "angles_deg": {"O145–H146–N111": 164, "Hf108–N111–H146": 81, "H146–O145–Hf108": 55, "N111–Hf108–O145": 57}, "imaginary_wavenumber_per_cm": 517, "bonded_neighbours_Å": {"Hf108": "O100 1.93, O93 2.11, N135 2.10, N123 2.14, N111 2.24", "N111": "C112 1.46, C110 1.46, Hf108 2.24", "O145": "H147 0.96, H146 1.15, La80 2.80", "H146": "O145 1.15"}, "bader_charges_e": {"Hf108": 2.56, "N111": -1.23, "O145": -1.25, "H146": 0.56}, "gap_eV": {"r²SCAN+rVV10": 3.61, "HSE06-D3(BJ)": 4.28}, "dipole_e_Å": 0.52, "other_bonds_since_the_reactants": "La80–O145 formed"}, {"state": "the path's end", "is": "a minimum", "energy_eV": -1.25, "lengths_Å": {"H146–N111": 1.02, "Hf108–O145": 2.21, "O145–H146": 2.05, "Hf108–N111": 2.44}, "bonded_neighbours_Å": {"Hf108": "O100 1.96, O93 2.10, O145 2.21, N135 2.13, N123 2.17, N111 2.44", "N111": "H146 1.02, C112 1.47, C110 1.48, Hf108 2.44", "O145": "H147 0.96, Hf108 2.21, La80 2.63", "H146": "N111 1.02"}, "bader_charges_e": {"Hf108": 2.61, "N111": -1.11, "O145": -1.29, "H146": 0.4}, "gap_eV": {"r²SCAN+rVV10": 3.34, "HSE06-D3(BJ)": 3.93}, "dipole_e_Å": 0.71, "other_bonds_since_the_reactants": "La80–O145 formed"}, {"state": "the surface after the step", "is": "a minimum", "lengths_Å": {"Hf108–O145": 2.08}, "stiff_vibrations_per_cm": [3800, 3820], "bonded_neighbours_Å": {"Hf108": "O100 1.99, O145 2.08, O93 2.13, O88 2.63, N135 2.06, N123 2.15", "O145": "H147 0.96, Hf108 2.08, La80 2.94"}, "bader_charges_e": {"Hf108": 2.61, "O145": -1.28}, "gap_eV": {"r²SCAN+rVV10": 3.13, "HSE06-D3(BJ)": 3.83}, "band_edges_from_the_vacuum_eV": {"r²SCAN+rVV10": {"highest_filled": -4.41, "lowest_empty": -1.28}, "HSE06-D3(BJ)": {"highest_filled": -5.02, "lowest_empty": -1.19}}, "dipole_e_Å": 0.29, "other_bonds_since_the_reactants": "La80–O145 and O88–Hf108 formed"}, {"state": "the leaving gas", "is": "a molecule of C₃H₉N", "lengths_Å": {"H146–N111": 1.01}, "bonded_neighbours_Å": {"N111": "H146 1.01, C112 1.45, C110 1.45", "H146": "N111 1.01"}, "bader_charges_e": {"N111": -1.03, "H146": 0.33}, "homo_lumo_gap_eV": {"r²SCAN+rVV10": 5.15, "HSE06-D3(BJ)": 5.6}}]}, "structures": {"about": "Positions in Å of the reacting groups and the atoms that hold them, with the vacuum along +z. The slab is periodic in its plane, so two bonded atoms may be printed a cell apart. The minima and saddles are r²SCAN+rVV10's.", "the path's start": "La80 -2.06 7.97 16.14; O93 1.39 9.68 17.62; O100 -1.27 9.99 17.44; Hf108 -0.18 9.89 19.04; C109 -4.48 10.39 20.28; C110 -3.14 10.95 19.81; N111 -1.96 10.21 20.23; C112 -1.77 10.31 21.68; H113 -4.58 10.44 21.36; H114 -4.61 9.35 19.98; H115 -5.30 10.97 19.85; H116 -3.12 10.97 18.71; H117 -3.07 12.00 20.15; H118 -1.80 11.35 22.02; H119 -0.79 9.90 21.96; H120 -2.53 9.76 22.25; N123 0.48 8.18 20.11; N135 0.72 11.72 19.56; O145 -2.61 7.87 19.00; H146 -2.40 8.68 19.58; H147 -2.17 7.12 19.41", "the saddle": "La80 -2.06 7.97 16.14; O93 1.36 9.65 17.63; O100 -1.32 10.04 17.41; Hf108 -0.24 9.79 18.99; C109 -4.60 10.34 20.23; C110 -3.23 10.88 19.81; N111 -2.09 10.06 20.22; C112 -1.91 10.09 21.67; H113 -4.72 10.34 21.31; H114 -4.73 9.31 19.88; H115 -5.39 10.95 19.79; H116 -3.19 10.96 18.72; H117 -3.12 11.90 20.22; H118 -1.88 11.12 22.04; H119 -0.96 9.62 21.94; H120 -2.70 9.56 22.22; N123 0.44 8.10 20.11; N135 0.60 11.61 19.62; O145 -2.49 7.95 18.90; H146 -2.38 8.83 19.64; H147 -2.22 7.15 19.36", "the path's end": "La80 -2.14 7.97 16.04; O93 1.08 9.61 17.65; O100 -1.57 10.22 17.29; Hf108 -0.61 9.64 18.90; C109 -4.93 10.34 20.37; C110 -3.56 10.92 20.02; N111 -2.43 10.07 20.47; C112 -2.07 10.29 21.87; H113 -5.05 10.21 21.44; H114 -5.06 9.37 19.89; H115 -5.72 11.00 20.01; H116 -3.48 11.04 18.94; H117 -3.43 11.90 20.48; H118 -1.64 11.29 21.97; H119 -1.31 9.57 22.17; H120 -2.93 10.21 22.54; N123 0.33 8.11 20.13; N135 0.12 11.51 19.64; O145 -2.15 8.07 18.67; H146 -2.74 9.10 20.34; H147 -1.83 7.21 18.95"}, "notes_on_the_results": {"doubts": ["In the adsorbed complex, from which the barrier counts, the gas is bonded to La77 and not to the reacting site. By the saddle that hold has given way to La80–O145, and the value includes that change."]}, "run_times": ["search for the lowest product with the learned potential PET-MAD and D3(BJ), 2 runs (147 to 157 atoms): 729 to 1,273 s each on 16 vCPUs (AMD EPYC).", "first guesses at the step's saddles with the learned potential PET-MAD and D3(BJ), 2 runs (147 to 157 atoms): 988 to 1,322 s each on 16 vCPUs (AMD EPYC).", "relaxations with a learned potential, and not DFT, 3 runs (134 to 147 atoms): 34 to 64 s each on one shared H100.", "checks of the proposed structures with the learned potential PET-MAD and D3(BJ), 3 runs (147 to 157 atoms): 112 to 348 s each on 8 vCPUs (AMD EPYC, Intel Xeon).", "r²SCAN+rVV10 relaxation in our DFT code, with the learned potential PET-MAD choosing the steps, 16 runs (108 to 147 atoms): 49 to 495 s each on 16 vCPUs (AMD EPYC, Intel Xeon).", "r²SCAN+rVV10 single point in our DFT code, with a search for lower electronic states, 19 runs (108 to 147 atoms): 65 to 451 s each on 16 vCPUs (AMD EPYC, Intel Xeon).", "r²SCAN+rVV10 relaxation of a molecule in our DFT code, with the learned potential PET-MAD choosing the steps (49 atoms): 60 s on 16 vCPUs (AMD EPYC).", "r²SCAN+rVV10 single point of a molecule in our DFT code, with a search for lower electronic states (49 atoms): 68 s on 16 vCPUs (AMD EPYC).", "search for the step's paths with the learned potential PET-MAD and D3(BJ) (147 atoms): 7,877 s on 16 vCPUs (Intel Xeon).", "searches for saddles and their ends with a learned potential, and not DFT, 3 runs (147 atoms): 28 to 574 s each on one shared H100.", "turning groups about their bonds, with no energies: 4 s on 4 vCPUs (AMD EPYC).", "r²SCAN+rVV10 relaxation of a molecule in our DFT code, with the learned potential PET-MAD choosing the steps, 3 runs (3 to 13 atoms): 12 to 28 s each on 8 vCPUs (AMD EPYC).", "r²SCAN+rVV10 single point of a molecule in our DFT code, with a search for lower electronic states, 3 runs (3 to 13 atoms): 15 to 49 s each on 8 vCPUs (AMD EPYC, Intel Xeon).", "r²SCAN+rVV10 search for saddles and their ends in our DFT code, with the learned potential PET-MAD choosing the steps (147 atoms): 1,069 s on 16 vCPUs (Intel Xeon).", "rev-vdW-DF2 single point of a molecule in our DFT code, with a search for lower electronic states, 2 runs (3 to 13 atoms): 11 to 15 s each on 8 vCPUs (AMD EPYC).", "RPBE single point of a molecule in our DFT code, with a search for lower electronic states, 2 runs (3 to 13 atoms): 6 to 9 s each on 8 vCPUs (AMD EPYC).", "HSE06-D3(BJ) single point of a molecule in our DFT code, with a search for lower electronic states, 2 runs (3 to 13 atoms): 12 to 19 s each on 8 vCPUs (AMD EPYC).", "ωB97M-V single point of a molecule in our DFT code, with a search for lower electronic states, 2 runs (3 to 13 atoms): 34 to 52 s each on 8 vCPUs (AMD EPYC).", "rev-vdW-DF2 single point in our DFT code, with a search for lower electronic states (144 atoms): 119 s on 16 vCPUs (AMD EPYC).", "RPBE single point in our DFT code, with a search for lower electronic states (144 atoms): 113 s on 16 vCPUs (Intel Xeon).", "HSE06-D3(BJ) single point in our DFT code, with a search for lower electronic states (144 atoms): 530 s on 16 vCPUs (AMD EPYC 9755).", "ωB97M-V single point in our DFT code, with a search for lower electronic states (144 atoms): 980 s on 16 vCPUs (AMD EPYC).", "rev-vdW-DF2 single points on 4 structures in our DFT code, with a search for lower electronic states (147 atoms): 321 s on 16 vCPUs (AMD EPYC).", "RPBE single points on 4 structures in our DFT code, with a search for lower electronic states (147 atoms): 233 s on 16 vCPUs (AMD EPYC).", "HSE06-D3(BJ) single points on 4 structures in our DFT code, with a search for lower electronic states (147 atoms): 2,668 s on 16 vCPUs (Intel Xeon).", "ωB97M-V single points on 4 structures in our DFT code, with a search for lower electronic states (147 atoms): 3,978 s on 16 vCPUs (AMD EPYC).", "r²SCAN+rVV10 force constants by finite differences in our DFT code, 5 runs (134 to 147 atoms): 488 to 4,872 s each on 16 vCPUs (AMD EPYC, Intel Xeon).", "r²SCAN+rVV10 force constants by finite differences in our DFT code, 2 runs (3 to 13 atoms): 35 to 155 s each on 8 vCPUs (AMD EPYC)."]}